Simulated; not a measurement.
{"formula": "Ag2CuPO4", "space_group": "P1", "property": "piezoelectric response", "method": {"name": "r²SCAN, from the Berry phases and stresses of strained cells, the Born charges and the vibrations at Γ, at 0 K", "program": "dft", "known_error": "In our tests of r²SCAN on three crystals like wurtzite, d₃₃ was 2 to 20% from the measured one, and a soft crystal's coefficients, or those whose electrons' and atoms' parts largely cancel, can be much further off."}, "notes": ["The coefficients are the independent ones of one domain, in Voigt's notation, with x along a and y in the plane of a and b. e is for a held strain, and d for a free crystal.", "The remaining notes are on the crystal's structure and ground state.", "r²SCAN binds monovalent Cu in oxides too weakly against divalent Cu and the metal, by about 0.1 eV for each Cu atom in our test against measurement. So it makes Cu₂O unstable against CuO and Cu, though the real one is stable.", "r²SCAN puts Cu's and Ag's filled d levels too high, so such a compound's gap is typically 0.8 to 1.5 eV too narrow, and can close."], "values": {"largest_longitudinal_e_C_per_m2": 1.05, "largest_longitudinal_d_pC_per_N": 17.0, "largest_shear_d_pC_per_N": 24.5, "size_of_hydrostatic_d_pC_per_N": 8.4, "largest_longitudinal_g_mV_m_per_N": 165, "largest_thickness_coupling_k2_percent": 11.5, "largest_shear_thickness_coupling_k2_percent": 10.8, "largest_clamped_film_e31f_C_per_m2": 0.87, "largest_harvesting_figure_GPa": 7.9, "e_C_per_m2": {"e11": -0.11, "e12": 0.28, "e13": -0.1, "e14": -0.13, "e15": -0.06, "e16": 0.15, "e21": 0.43, "e22": 0.64, "e23": 0.65, "e24": 0.16, "e25": -0.47, "e26": 0.2, "e31": -0.19, "e32": 0.34, "e33": -0.06, "e34": 0.44, "e35": 0.07, "e36": -0.3}, "d_pC_per_N": {"d11": -1.8, "d12": 9.5, "d13": -8.5, "d14": -3.9, "d15": -0.1, "d16": 11.0, "d21": 2.0, "d22": 4.2, "d23": 1.9, "d24": 14.8, "d25": -17.3, "d26": 9.2, "d31": -7.0, "d32": 6.7, "d33": 2.6, "d34": 12.3, "d35": -2.1, "d36": -12.7}}, "structure": {"cell": {"a": 4.943, "b": 4.941, "c": 5.217, "alpha": 63.92, "beta": 63.77, "gamma": 84.57}, "sites": [["Ag", "1a", 0, 0, 0], ["Ag", "1a", 0.2493, 0.817, 0.4754], ["Cu", "1a", 0.3914, 0.6081, 0.032], ["P", "1a", 0.6972, 0.2441, 0.5153], ["O", "1a", 0.0062, 0.4254, 0.3734], ["O", "1a", 0.4409, 0.3694, 0.7192], ["O", "1a", 0.6313, 0.2416, 0.2531], ["O", "1a", 0.7284, 0.9109, 0.7309]], "relaxed_in": "r²SCAN", "starting_structure": "a calculated one from the Alexandria database"}, "ground_state": {"method": "r²SCAN", "program": "dft", "energy_above_hull_meV_per_atom": 67, "magnetic_order": "none"}, "notes_on_the_results": {"notes": ["Elastic constants, with the atoms free and no field: C₁₁ = 117, C₁₂ = 77.0, C₁₃ = 70.1, C₂₂ = 111, C₂₃ = 71.1, C₃₃ = 93.8, C₄₄ = 35.2, C₅₅ = 30.9 and C₆₆ = 23.3 GPa, among others.", "The longitudinal e is largest in size along (x, y, z) = (−0.19, 0.75, 0.63), at +1.05 C/m². Of that, −0.09 comes from the electrons with the atoms held, and +1.14 from the atoms' shifts.", "A plate's most nearly longitudinal thickness vibration has a coupling k² of up to 11.5%, with the plate's normal along (x, y, z) = (−0.16, 0.71, 0.68). Along it, the static permittivity with the cell held is 10.1, and the stiffness against stretching is 94 GPa. A shear thickness vibration's k² is up to 10.8%, with the normal along (x, y, z) = (−0.44, 0.17, 0.88). Its motion is along (x, y, z) = (0.03, 0.99, 0.13), with an e of 0.61 C/m² in size and a stiffness at zero field of 34.8 GPa. The static permittivity along that normal is 10.0.", "In a film that its substrate holds in the plane, the transverse coefficient e₃₁,f, which is the charge on its faces for a stretch in the plane, is up to 0.87 C/m² in size, with the film's normal along (x, y, z) = (0.54, −0.82, 0.22). With that normal, e₃₁,f is −0.87 C/m² for a stretch along (x, y, z) = (−0.63, −0.21, 0.75), against −0.31 for one across that. Of the −0.87, +0.68 comes from the electrons with the atoms held, and −1.55 from the atoms' shifts. The harvesting figure e₃₁,f²/ε is up to 7.9 GPa, with the normal along (x, y, z) = (0.54, −0.81, 0.22), where the film's relative permittivity is 10.9.", "In size, the largest longitudinal d is 17.0 pC/N, along (x, y, z) = (−0.30, 0.64, 0.70). The largest voltage coefficient g of a plate with electrodes on its faces, which is d over the free crystal's permittivity, both along its normal, is 165 mV m/N, along (x, y, z) = (−0.38, 0.61, 0.70). The largest shear coefficient of any cut is 24.5 pC/N in size, with the field along (x, y, z) = (0.46, 0.53, 0.71), and the shear in a plane that contains the field. The hydrostatic coefficient, which is the polarisation that an equal pressure on all sides gives, is 8.4 pC/N in size."]}, "run_times": {"this_property": ["r²SCAN DFPT Γ-point phonons, permittivity and Born charges with their ground state (8 atoms, 240 k-points, further k-points of its own for the field's response): 2.2 min on 16 vCPUs (AMD EPYC).", "r²SCAN single point with Berry-phase polarisation, 13 runs (8 atoms, 7×7×7 k-mesh): 70 to 87 s each on 4 vCPUs (AMD EPYC), summing to 17 min.", "Together these used 1.7 vCPU-hours."]}}